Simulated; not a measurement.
{"step": "CH3CO* → CH2CO* + H*", "face": "Ru(10-15)", "about": "Part of a network of reactions for the thermal atomic layer deposition of Ru on itself. The slab was cut from the crystal at rev-vdW-DF2's lattice (a = 2.711, c = 4.276 Å), and is 7.2 Å thick, with its lowest 50% of atoms held. It has narrow (0001) terraces, between steps of both close-packed sorts. In rev-vdW-DF2's tests of this slab with Cl, CO and an adatom, a finer k-mesh than the energies' moved an energy of adsorption by up to 0.01 eV (0.6%), a wider cell (where the site was the same) by 0.01 eV (0.6%), and more held layers by 0.13 eV (7.0%), where the percentages are of those energies' mean size.", "method": "Plane-wave PAW DFT in our DFT code. rev-vdW-DF2 made the structures and vibrations, from starts that learned potentials proposed, and r²SCAN+rVV10, optB88-vdW and RPBE are single points on those structures. optB88-vdW is close kin to rev-vdW-DF2, so their agreement shows little, and RPBE has no dispersion, so it binds large fragments too weakly. A star marks what is adsorbed. Each fragment is alone in its cell on a clean face, where a film that grows is crowded and rough. Energies are electronic, with no zero-point energy unless they say so. The slab is Ru80, with its lowest 40 atoms held, in a cell of 1.35 nm² by 25 Å, with a dipole correction. Its k-mesh is 2×2 shifted for structures and 3×3 for energies, which are extrapolated from a Gaussian smearing of 0.2 eV. Each energy had a search for lower electronic states. rev-vdW-DF2's also tested for a magnet, and the other methods have spin only where it found one. Wavenumbers are with the slab held still, so by the reduced mass the stretch of a bond to one of its atoms is too low, by up to about half where that atom is much the lighter. Reactants and products are each at their lowest found, and apart, from runs that aren't among those timed here. Atoms count as bonded within 1.22 times the sum of their covalent radii plus 0.1 Å, and hollows of different stacking aren't told apart.", "search": "The learned potential PET-MAD began 18 scans and 40 guesses with the bonds half made, and refined the lowest, which it also tried at 24 other places. Another learned potential climbed from 32 copies of the lowest tops. DFT tried 3 of the lowest paths, and a lower one may exist. Moves between sites and conformers are taken to be faster than the step. One calculator jumped between all these structures, which is the likely cause of any warning on its trajectory's energy.", "known_errors": ["Against 15 barriers of small molecules on Ru, Rh, Ir and NiAl, derived from measurements (three are those of functionals that match molecular beams, one of them RPBE), the mean absolute error was 0.41 eV (46% of the mean size) in rev-vdW-DF2, 0.50 (55%) in r²SCAN+rVV10, 0.35 (39%) in optB88-vdW and 0.16 (18%) in RPBE. On average rev-vdW-DF2 put the 7 from the gas 0.56 eV (77%) too low, the 5 splittings on the surface 0.29 eV (31%) too low and the 3 recombinations 0.28 eV (22%) too high. In rev-vdW-DF2, 29 differences between them of over 0.2 eV (0.87 on average) were 58% off, and 86% had the right sign. So rev-vdW-DF2 missed our pass mark (0.2 eV and 25%, with differences under 50% off and 85% right in sign). RPBE met it. Trends between faces are barely tested. No measured case had a halogen, a precursor or a large ligand, or was on Mo or a silicide.", "A random 162 steps were searched again on PET-MAD alone, about three times as hard and from another seed. In rev-vdW-DF2 its top was over 0.1 eV lower (about 14% of a typical barrier) in 24, and that much higher in 11. Only 10 of the lower ones were converged saddles that lead to the products, and those were at most 0.5 eV lower.", "As a test of the program alone, VASP made r²SCAN+rVV10 single points on the same structures for 1099 steps of smaller fragments without spin. Its barriers differed from our DFT code's by a mean 0.004 eV (0.6% of their mean size), and by at most 0.03."], "outcome": "The top is a saddle that was converged on DFT's forces, with a negative curvature along its mode. DFT relaxations from its two sides gave the structures before and after it. Those could stop at 0.05 eV/Å, so either may be a shelf and no true minimum.", "top_above_the_reactants_eV": {"rev-vdW-DF2": 0.39, "r²SCAN+rVV10": 0.32, "optB88-vdW": 0.5, "RPBE": 0.69, "range": "0.37 eV, 78% of their mean size (0.18 eV without RPBE)"}, "reaction_energy_eV": {"rev-vdW-DF2": -0.27, "r²SCAN+rVV10": -0.41, "optB88-vdW": -0.2, "RPBE": 0.03, "range": "0.44 eV, 193% of their mean size (0.21 eV without RPBE)", "signs": "too near zero to tell"}, "rates": {"about": "By transition-state theory, at kT/h over the highest in free energy of the top and the two sides, with no tunnelling, diffusion or count of equivalent paths. Where two fragments meet, a constant is per site, and is to be multiplied by both coverages. The adsorbate's atoms vibrate harmonically on a rigid slab, with imaginary modes and those under 50 cm⁻¹ raised to that, which understates the entropy of what is loosely bound.", "°C": [200, 300, 400], "forward": {"rev-vdW-DF2_zero_point_change_to_the_top_eV": -0.14, "rev-vdW-DF2_prefactor_over_the_top_at_300_°C_per_s": "1.7e+12", "log10_rate_constant_per_s": {"rev-vdW-DF2": [9.5, 10.0, 10.4], "r²SCAN+rVV10": [10.3, 10.7, 10.9], "optB88-vdW": [8.4, 9.1, 9.6], "RPBE": [6.3, 7.4, 8.1], "range": [4.0, 3.3, 2.8], "range_without_RPBE": [1.9, 1.6, 1.3]}}, "backward": {"rev-vdW-DF2_zero_point_change_to_the_top_eV": -0.01, "rev-vdW-DF2_prefactor_over_the_top_at_300_°C_per_s": "8.2e+12", "log10_rate_constant_per_s": {"rev-vdW-DF2": [5.9, 7.2, 8.0], "r²SCAN+rVV10": [5.3, 6.6, 7.6], "optB88-vdW": [5.5, 6.8, 7.8], "RPBE": [5.9, 7.2, 8.0], "range": [0.6, 0.6, 0.4], "range_without_RPBE": [0.6, 0.6, 0.4]}}}, "in_rev-vdW-DF2": {"apart": {"CH3CO*": "C to 2 Ru; O to 2 Ru", "CH2CO*": "C to 1 Ru; C to 2 Ru; O to 2 Ru", "H*": "H to 2 Ru"}, "along_the_path": {"before": {"eV_against_the_top_on_the_structures_mesh": -0.39, "parting_C1–H4_Å": 1.1, "bonded": "C to 2 Ru; O to 2 Ru"}, "top": {"eV_against_the_top_on_the_structures_mesh": 0.0, "parting_C1–H4_Å": 1.52, "bonded": "C to 1 Ru; H to 1 Ru; C to 2 Ru; O to 2 Ru"}, "after": {"eV_against_the_top_on_the_structures_mesh": -0.61, "parting_C1–H4_Å": 2.98, "bonded": "C to 1 Ru; H to 3 Ru; C to 2 Ru; O to 2 Ru"}}, "at_the_top": {"bonds_to_the_slab_Å": {"C1–Ru(s)": [2.27], "H4–Ru(s)": [1.73], "C5–Ru(s)": [2.07, 2.12], "O6–Ru(s)": [2.12, 2.2]}, "own_bonds_Å": {"C1–H2": 1.1, "C1–H3": 1.09, "C1–C5": 1.46, "C5–O6": 1.37}, "bader_charge_e": -0.77, "bader_charges_e": {"C1": -0.09, "H2": 0.06, "H3": 0.07, "H4": -0.08, "C5": 0.28, "O6": -1.01}, "work_function_eV": {"clean": 4.87, "with_it": 4.67}, "d_band_centre_of_the_bonded_atoms_when_clean_eV": -1.42, "largest_move_of_a_slab_atom_Å": 0.09, "wavenumbers_cm-1": "897i 175 228 268 326 365 380 479 574 857 943 1050 1102 1172 1386 1672 2986 3074", "structure_Å": "C1 0.00 0.00 1.60; H2 0.25 0.55 2.52; H3 -0.53 -0.94 1.76; H4 1.27 -0.78 1.34; C5 -0.44 0.80 0.47; O6 -0.58 2.15 0.62; Ru(s) 1.51 0.18 -0.08; Ru(s) -0.78 -0.01 -1.41; Ru(s) -1.08 2.69 -1.45; Ru(s) 1.25 2.92 -0.15"}}, "run_times": ["a search for a fragment's poses with the learned potential PET-MAD (86 atoms): 494 s on 16 vCPUs (AMD EPYC).", "a search for a step's saddles with the learned potential PET-MAD (86 atoms): 532 s on 16 vCPUs (Intel Xeon).", "rev-vdW-DF2 search for a saddle and its ends in our DFT code, with the learned potential PET-MAD choosing the steps (86 atoms): 1,870 s on 16 vCPUs (AMD EPYC).", "rev-vdW-DF2 relaxation of a slab in our DFT code (80 atoms): 45 s on 16 vCPUs (AMD EPYC).", "rev-vdW-DF2 single point on a slab in our DFT code, with a search for lower electronic states, 3 runs (80 to 86 atoms): 31 to 494 s each on 16 vCPUs (AMD EPYC).", "r²SCAN+rVV10 single point on a slab in our DFT code, with a search for lower electronic states, 2 runs (80 to 86 atoms): 170 to 398 s each on 16 vCPUs (AMD EPYC, Intel Xeon).", "optB88-vdW single point on a slab in our DFT code, with a search for lower electronic states, 2 runs (80 to 86 atoms): 45 to 69 s each on 16 vCPUs (AMD EPYC).", "RPBE single point on a slab in our DFT code, with a search for lower electronic states, 2 runs (80 to 86 atoms): 39 to 52 s each on 16 vCPUs (AMD EPYC).", "searches for saddles and their ends with a learned potential, and not DFT (86 atoms): 19 s on one shared H100.", "rev-vdW-DF2 force constants of an adsorbate by finite differences in our DFT code (86 atoms): 1,570 s on 16 vCPUs (Intel Xeon)."]}